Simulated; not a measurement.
{"series": "on hydroxylated rutile SnO₂(110), with 4.7 terminal OH and 4.7 bridging OH per nm²: MMe₃ binds at O–H and loses Me as CH₄", "what_changes": "the central atom M", "about": "These values are gathered from the members' own records, and the series may have further members that aren't given here. A pair of members is compared in the methods that have both. The methods disagree on it if two put it in opposite orders, each by more than any stated margin, and it's otherwise too close to tell if one is within that margin. Signs are counted likewise. A percentage is null where the mean size is within the margin. Agreement between methods doesn't show that they're right.", "quantities": [{"quantity": "the barrier from the lowest earlier minimum on the surface to the saddle, in eV", "methods_and_checks": ["Plane-wave PAW DFT on slabs in the DFT code, with no zero-point terms. A learned potential proposed the structures, r²SCAN+rVV10 converged them, and any other method is a single point on those. This sort of step missed our check against measurements. Against 4 measured apparent activation energies, of silanes with silica's OH and of water with Al–CH₃, with zero-point terms added, r²SCAN+rVV10 was off by 0.27 eV on average (31% of their mean size), and too low in 2. On the same structures the error was 0.26 eV (30%) in HSE06-D3(BJ), 0.28 eV (33%) in rev-vdW-DF2, 0.48 eV (56%) in RPBE. Of 5 differences over 0.3 eV between those cases, r²SCAN+rVV10 had the right sign in 3, and was off by 0.45 eV (55%) on average. One reference was measured in supercritical CO₂, and one is our slope through two measured rates. No barrier of a metal precursor, or on a nitride, was checked. As a rough test of energies, one molecule's ligand exchanges in r²SCAN+rVV10 released this share of a whole cycle's measured heat, which includes the film's condensation: 72% for Al₂O₃. RPBE has no dispersion term, so can put a state that dispersion binds, as it does a large adsorbed molecule, far too high. The methods' agreement is therefore also counted without it."], "members": [{"member": "Al (monomer)", "note": "Its own record lists a doubt.", "r²SCAN+rVV10": 0.1, "HSE06-D3(BJ)": 0.15, "rev-vdW-DF2": 0.1, "RPBE": 0.12}, {"member": "Ga", "note": "Its own record lists a doubt.", "r²SCAN+rVV10": 0.44, "HSE06-D3(BJ)": 0.48, "rev-vdW-DF2": 0.38, "RPBE": 0.65}, {"member": "In", "note": "Its own record lists a doubt.", "r²SCAN+rVV10": 0.2, "HSE06-D3(BJ)": 0.25, "rev-vdW-DF2": 0.26, "RPBE": 0.5}], "agreement": {"margin": 0.03, "all methods but RPBE": {"on_each_member's_sign": {"agree": 3, "disagree": 0}, "on_each_pair's_order": {"agree": 3, "disagree": 0}}, "all methods": {"on_each_member's_sign": {"agree": 3, "disagree": 0}, "on_each_pair's_order": {"agree": 3, "disagree": 0}}, "HSE06-D3(BJ) against r²SCAN+rVV10": {"on_each_member's_sign": {"agree": 3, "disagree": 0}, "on_each_pair's_order": {"agree": 3, "disagree": 0}, "mean_difference": 0.0467, "mean_absolute_difference_as_percent_of_the_mean_size": 18.9, "mean_absolute_difference_in_changes_between_members_as_percent_of_their_mean_size": 2.9}, "rev-vdW-DF2 against r²SCAN+rVV10": {"on_each_member's_sign": {"agree": 3, "disagree": 0}, "on_each_pair's_order": {"agree": 3, "disagree": 0}, "mean_difference": 0.0, "mean_absolute_difference_as_percent_of_the_mean_size": 16.2, "mean_absolute_difference_in_changes_between_members_as_percent_of_their_mean_size": 35.3}, "RPBE against r²SCAN+rVV10": {"on_each_member's_sign": {"agree": 3, "disagree": 0}, "on_each_pair's_order": {"agree": 3, "disagree": 0}, "mean_difference": 0.177, "mean_absolute_difference_as_percent_of_the_mean_size": 71.6, "mean_absolute_difference_in_changes_between_members_as_percent_of_their_mean_size": 82.4}}}, {"quantity": "the largest rise on the whole way from the reactants to the products, any desorption included, in eV", "methods_and_checks": ["Plane-wave PAW DFT on slabs in the DFT code, with no zero-point terms. A learned potential proposed the structures, r²SCAN+rVV10 converged them, and any other method is a single point on those. This sort of step missed our check against measurements. Against 4 measured apparent activation energies, of silanes with silica's OH and of water with Al–CH₃, with zero-point terms added, r²SCAN+rVV10 was off by 0.27 eV on average (31% of their mean size), and too low in 2. On the same structures the error was 0.26 eV (30%) in HSE06-D3(BJ), 0.28 eV (33%) in rev-vdW-DF2, 0.48 eV (56%) in RPBE. Of 5 differences over 0.3 eV between those cases, r²SCAN+rVV10 had the right sign in 3, and was off by 0.45 eV (55%) on average. One reference was measured in supercritical CO₂, and one is our slope through two measured rates. No barrier of a metal precursor, or on a nitride, was checked. As a rough test of energies, one molecule's ligand exchanges in r²SCAN+rVV10 released this share of a whole cycle's measured heat, which includes the film's condensation: 72% for Al₂O₃. RPBE has no dispersion term, so can put a state that dispersion binds, as it does a large adsorbed molecule, far too high. The methods' agreement is therefore also counted without it."], "members": [{"member": "Al (monomer)", "note": "Its own record lists a doubt.", "r²SCAN+rVV10": 0.2, "HSE06-D3(BJ)": 0.22, "rev-vdW-DF2": 0.18, "RPBE": 0.15}, {"member": "Ga", "note": "Its own record lists a doubt.", "r²SCAN+rVV10": 0.44, "HSE06-D3(BJ)": 0.48, "rev-vdW-DF2": 0.38, "RPBE": 0.85}, {"member": "In", "note": "Its own record lists a doubt.", "r²SCAN+rVV10": 0.2, "HSE06-D3(BJ)": 0.25, "rev-vdW-DF2": 0.26, "RPBE": 0.66}], "agreement": {"margin": 0.03, "all methods but RPBE": {"on_each_member's_sign": {"agree": 3, "disagree": 0}, "on_each_pair's_order": {"agree": 2, "disagree": 0, "too_close_to_tell": 1}}, "all methods": {"on_each_member's_sign": {"agree": 3, "disagree": 0}, "on_each_pair's_order": {"agree": 2, "disagree": 0, "too_close_to_tell": 1}}, "HSE06-D3(BJ) against r²SCAN+rVV10": {"on_each_member's_sign": {"agree": 3, "disagree": 0}, "on_each_pair's_order": {"agree": 2, "disagree": 0, "too_close_to_tell": 1}, "mean_difference": 0.0367, "mean_absolute_difference_as_percent_of_the_mean_size": 13.1, "mean_absolute_difference_in_changes_between_members_as_percent_of_their_mean_size": 12.5}, "rev-vdW-DF2 against r²SCAN+rVV10": {"on_each_member's_sign": {"agree": 3, "disagree": 0}, "on_each_pair's_order": {"agree": 2, "disagree": 0, "too_close_to_tell": 1}, "mean_difference": -0.00667, "mean_absolute_difference_as_percent_of_the_mean_size": 16.7, "mean_absolute_difference_in_changes_between_members_as_percent_of_their_mean_size": 50.0}, "RPBE against r²SCAN+rVV10": {"on_each_member's_sign": {"agree": 3, "disagree": 0}, "on_each_pair's_order": {"agree": 2, "disagree": 0, "too_close_to_tell": 1}, "mean_difference": 0.273, "mean_absolute_difference_as_percent_of_the_mean_size": 109.5, "mean_absolute_difference_in_changes_between_members_as_percent_of_their_mean_size": 212.5}}}, {"quantity": "the saddle's energy from the gas, in eV", "methods_and_checks": ["Plane-wave PAW DFT on slabs in the DFT code, with no zero-point terms. A learned potential proposed the structures, r²SCAN+rVV10 converged them, and any other method is a single point on those. This sort of step missed our check against measurements. Against 4 measured apparent activation energies, of silanes with silica's OH and of water with Al–CH₃, with zero-point terms added, r²SCAN+rVV10 was off by 0.27 eV on average (31% of their mean size), and too low in 2. On the same structures the error was 0.26 eV (30%) in HSE06-D3(BJ), 0.28 eV (33%) in rev-vdW-DF2, 0.48 eV (56%) in RPBE. Of 5 differences over 0.3 eV between those cases, r²SCAN+rVV10 had the right sign in 3, and was off by 0.45 eV (55%) on average. One reference was measured in supercritical CO₂, and one is our slope through two measured rates. No barrier of a metal precursor, or on a nitride, was checked. As a rough test of energies, one molecule's ligand exchanges in r²SCAN+rVV10 released this share of a whole cycle's measured heat, which includes the film's condensation: 72% for Al₂O₃. RPBE has no dispersion term, so can put a state that dispersion binds, as it does a large adsorbed molecule, far too high. The methods' agreement is therefore also counted without it."], "members": [{"member": "Al (monomer)", "note": "Its own record lists a doubt.", "r²SCAN+rVV10": -1.25, "HSE06-D3(BJ)": -1.26, "rev-vdW-DF2": -0.97, "RPBE": 0.15}, {"member": "Ga", "note": "Its own record lists a doubt.", "r²SCAN+rVV10": -0.43, "HSE06-D3(BJ)": -0.41, "rev-vdW-DF2": -0.27, "RPBE": 0.85}, {"member": "In", "note": "Its own record lists a doubt.", "r²SCAN+rVV10": -0.69, "HSE06-D3(BJ)": -0.67, "rev-vdW-DF2": -0.42, "RPBE": 0.66}], "agreement": {"margin": 0.03, "all methods but RPBE": {"on_each_member's_sign": {"agree": 3, "disagree": 0}, "on_each_pair's_order": {"agree": 3, "disagree": 0}}, "all methods": {"on_each_member's_sign": {"agree": 0, "disagree": 3}, "on_each_pair's_order": {"agree": 3, "disagree": 0}}, "HSE06-D3(BJ) against r²SCAN+rVV10": {"on_each_member's_sign": {"agree": 3, "disagree": 0}, "on_each_pair's_order": {"agree": 3, "disagree": 0}, "mean_difference": 0.01, "mean_absolute_difference_as_percent_of_the_mean_size": 2.1, "mean_absolute_difference_in_changes_between_members_as_percent_of_their_mean_size": 3.7}, "rev-vdW-DF2 against r²SCAN+rVV10": {"on_each_member's_sign": {"agree": 3, "disagree": 0}, "on_each_pair's_order": {"agree": 3, "disagree": 0}, "mean_difference": 0.237, "mean_absolute_difference_as_percent_of_the_mean_size": 30.0, "mean_absolute_difference_in_changes_between_members_as_percent_of_their_mean_size": 14.6}, "RPBE against r²SCAN+rVV10": {"on_each_member's_sign": {"agree": 0, "disagree": 3}, "on_each_pair's_order": {"agree": 3, "disagree": 0}, "mean_difference": 1.34, "mean_absolute_difference_as_percent_of_the_mean_size": 170.0, "mean_absolute_difference_in_changes_between_members_as_percent_of_their_mean_size": 14.6}}}, {"quantity": "the adsorption energy, in eV", "methods_and_checks": ["Plane-wave PAW DFT on slabs in the DFT code, with no zero-point terms. A learned potential proposed the structures, r²SCAN+rVV10 converged them, and any other method is a single point on those. This sort of step missed our check against measurements. Against 4 measured apparent activation energies, of silanes with silica's OH and of water with Al–CH₃, with zero-point terms added, r²SCAN+rVV10 was off by 0.27 eV on average (31% of their mean size), and too low in 2. On the same structures the error was 0.26 eV (30%) in HSE06-D3(BJ), 0.28 eV (33%) in rev-vdW-DF2, 0.48 eV (56%) in RPBE. Of 5 differences over 0.3 eV between those cases, r²SCAN+rVV10 had the right sign in 3, and was off by 0.45 eV (55%) on average. One reference was measured in supercritical CO₂, and one is our slope through two measured rates. No barrier of a metal precursor, or on a nitride, was checked. As a rough test of energies, one molecule's ligand exchanges in r²SCAN+rVV10 released this share of a whole cycle's measured heat, which includes the film's condensation: 72% for Al₂O₃. RPBE has no dispersion term, so can put a state that dispersion binds, as it does a large adsorbed molecule, far too high. The methods' agreement is therefore also counted without it."], "members": [{"member": "Al (monomer)", "note": "Its own record lists a doubt. In its adsorbed state a bond of the surface's own has already changed.", "r²SCAN+rVV10": -1.35, "HSE06-D3(BJ)": -1.41, "rev-vdW-DF2": -1.07, "RPBE": 0.03}, {"member": "Ga", "note": "Its own record lists a doubt.", "r²SCAN+rVV10": -0.87, "HSE06-D3(BJ)": -0.89, "rev-vdW-DF2": -0.65, "RPBE": 0.2}, {"member": "In", "note": "Its own record lists a doubt.", "r²SCAN+rVV10": -0.89, "HSE06-D3(BJ)": -0.93, "rev-vdW-DF2": -0.68, "RPBE": 0.16}], "agreement": {"margin": 0.03, "all methods but RPBE": {"on_each_member's_sign": {"agree": 3, "disagree": 0}, "on_each_pair's_order": {"agree": 2, "disagree": 0, "too_close_to_tell": 1}}, "all methods": {"on_each_member's_sign": {"agree": 0, "disagree": 2, "too_close_to_tell": 1}, "on_each_pair's_order": {"agree": 2, "disagree": 0, "too_close_to_tell": 1}}, "HSE06-D3(BJ) against r²SCAN+rVV10": {"on_each_member's_sign": {"agree": 3, "disagree": 0}, "on_each_pair's_order": {"agree": 2, "disagree": 0, "too_close_to_tell": 1}, "mean_difference": -0.04, "mean_absolute_difference_as_percent_of_the_mean_size": 3.9, "mean_absolute_difference_in_changes_between_members_as_percent_of_their_mean_size": 8.3}, "rev-vdW-DF2 against r²SCAN+rVV10": {"on_each_member's_sign": {"agree": 3, "disagree": 0}, "on_each_pair's_order": {"agree": 2, "disagree": 0, "too_close_to_tell": 1}, "mean_difference": 0.237, "mean_absolute_difference_as_percent_of_the_mean_size": 22.8, "mean_absolute_difference_in_changes_between_members_as_percent_of_their_mean_size": 14.6}, "RPBE against r²SCAN+rVV10": {"on_each_member's_sign": {"agree": 0, "disagree": 2, "too_close_to_tell": 1}, "on_each_pair's_order": {"agree": 2, "disagree": 0, "too_close_to_tell": 1}, "mean_difference": 1.17, "mean_absolute_difference_as_percent_of_the_mean_size": 112.5, "mean_absolute_difference_in_changes_between_members_as_percent_of_their_mean_size": 68.8}}}, {"quantity": "the reaction energy, in eV", "methods_and_checks": ["Plane-wave PAW DFT on slabs in the DFT code, with no zero-point terms. A learned potential proposed the structures, r²SCAN+rVV10 converged them, and any other method is a single point on those. This sort of step missed our check against measurements. Against 4 measured apparent activation energies, of silanes with silica's OH and of water with Al–CH₃, with zero-point terms added, r²SCAN+rVV10 was off by 0.27 eV on average (31% of their mean size), and too low in 2. On the same structures the error was 0.26 eV (30%) in HSE06-D3(BJ), 0.28 eV (33%) in rev-vdW-DF2, 0.48 eV (56%) in RPBE. Of 5 differences over 0.3 eV between those cases, r²SCAN+rVV10 had the right sign in 3, and was off by 0.45 eV (55%) on average. One reference was measured in supercritical CO₂, and one is our slope through two measured rates. No barrier of a metal precursor, or on a nitride, was checked. As a rough test of energies, one molecule's ligand exchanges in r²SCAN+rVV10 released this share of a whole cycle's measured heat, which includes the film's condensation: 72% for Al₂O₃. RPBE has no dispersion term, so can put a state that dispersion binds, as it does a large adsorbed molecule, far too high. The methods' agreement is therefore also counted without it."], "members": [{"member": "Al (monomer)", "note": "Its own record lists a doubt.", "r²SCAN+rVV10": -3.0, "HSE06-D3(BJ)": -2.98, "rev-vdW-DF2": -2.7, "RPBE": -2.03}, {"member": "Ga", "note": "Its own record lists a doubt.", "r²SCAN+rVV10": -2.1, "HSE06-D3(BJ)": -2.06, "rev-vdW-DF2": -1.81, "RPBE": -1.15}, {"member": "In", "note": "Its own record lists a doubt.", "r²SCAN+rVV10": -2.23, "HSE06-D3(BJ)": -2.19, "rev-vdW-DF2": -1.93, "RPBE": -1.29}], "agreement": {"margin": 0.03, "all methods but RPBE": {"on_each_member's_sign": {"agree": 3, "disagree": 0}, "on_each_pair's_order": {"agree": 3, "disagree": 0}}, "all methods": {"on_each_member's_sign": {"agree": 3, "disagree": 0}, "on_each_pair's_order": {"agree": 3, "disagree": 0}}, "HSE06-D3(BJ) against r²SCAN+rVV10": {"on_each_member's_sign": {"agree": 3, "disagree": 0}, "on_each_pair's_order": {"agree": 3, "disagree": 0}, "mean_difference": 0.0333, "mean_absolute_difference_as_percent_of_the_mean_size": 1.4, "mean_absolute_difference_in_changes_between_members_as_percent_of_their_mean_size": 2.2}, "rev-vdW-DF2 against r²SCAN+rVV10": {"on_each_member's_sign": {"agree": 3, "disagree": 0}, "on_each_pair's_order": {"agree": 3, "disagree": 0}, "mean_difference": 0.297, "mean_absolute_difference_as_percent_of_the_mean_size": 12.1, "mean_absolute_difference_in_changes_between_members_as_percent_of_their_mean_size": 1.1}, "RPBE against r²SCAN+rVV10": {"on_each_member's_sign": {"agree": 3, "disagree": 0}, "on_each_pair's_order": {"agree": 3, "disagree": 0}, "mean_difference": 0.953, "mean_absolute_difference_as_percent_of_the_mean_size": 39.0, "mean_absolute_difference_in_changes_between_members_as_percent_of_their_mean_size": 3.3}}}]}